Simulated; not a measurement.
{"formula": "RbCuCl3", "space_group": "P6_3/mmc", "property": "lattice thermal conductivity", "of": {"temperature_K": 300}, "method": {"name": "harmonic phonons by finite displacements in r²SCAN+rVV10", "program": "Our DFT code for the forces and phonopy 4.13 for the interpolation, with our own scripts for the force constants and sums", "known_error": "In our tests of r²SCAN, 11 of 136 crystals with a measured structure had an imaginary mode, and in 7 crystals whose lowest mode was at 20i to 73i cm⁻¹, VASP's lay within 9 cm⁻¹ of it."}, "notes": ["The electrons are smeared by 0.15 eV, which weakens any anomaly that comes from the Fermi surface.", "The k-points can move a metal's low modes far: in our tests a denser mesh raised one by half in one metal, and made a large imaginary one real in another.", "The spectrum is that of this magnetic state, and weak moments that the real metal lacks could hide an instability.", "The remaining notes are on the crystal's structure and ground state.", "Without a U, r²SCAN+rVV10 can turn an insulating oxide or halide with moments into a metal.", "r²SCAN+rVV10 can give a metal moments that are too large, or that the real one lacks, and can choose the wrong order."], "caution": "Some of these results are doubtful; see the notes after them.", "structure": {"cell": {"a": 6.862, "c": 5.815}, "sites": [["Rb", "2c", "1/3", "2/3", 0.25], ["Cu", "2a", 0, 0, 0], ["Cl", "6h", 0.8374, 0.6748, 0.25]], "relaxed_in": "r²SCAN+rVV10", "starting_structure": "a calculated one from the Materials Project"}, "values": {"conductivity_W_per_m_K": null}, "ground_state": {"method": "r²SCAN+rVV10", "program": "our DFT code", "energy_above_hull_meV_per_atom": 45, "magnetic_order": "ferromagnetic", "kind_of_order_is_decided_in_this_method": false}, "notes_on_the_results": {"notes": ["No conductivity was calculated, since the Boltzmann equation needs every phonon to be real.", "The imaginary modes weren't calculated again with more k-points, although too few can make one where the bands are steep.", "There are imaginary modes at 4 of the 4 wavevectors that were calculated. The lowest calculated mode is 268i cm⁻¹ at M. It has 100% of its kinetic energy on Cl, and moves the atoms mostly along c. Cl moves furthest. So in r²SCAN the crystal would distort at 0 K, but that functional can invent such a mode in a magnetic metal. In our test it gave a stable ferromagnet (hcp Co) a mode of about 250i cm⁻¹ in two codes, where PBEsol has a real one at 266 cm⁻¹. But 12% of the modes in its spectrum are imaginary, against 1% in that test.", "The remaining notes are on the crystal's structure and ground state.", "The crystal lies 45 meV per atom above another structure of this formula, one from the Materials Project in space group I4/mcm.", "Another structure of this formula, one from the Materials Project in space group C2/c, lies 30 meV per atom below the crystal.", "The magnetic order is undecided, since the lowest states are too close to rank with confidence.", "The Cu ions lie on a symmetry axis and, by a rough count from the net moment, may have their d level partly filled. Uniform strains that split it led to no clearly lower state, but no run started from a Jahn–Teller distortion that alternates from ion to ion. So r²SCAN+rVV10 could have missed a gap that needs such a distortion, or an order of the orbitals or charges."]}, "run_times": {"this_property": ["Our DFT code, r²SCAN+rVV10 single point, 20 runs (spin-polarised): from 23 s (10 atoms, 384 k-points) to 3.4 min (20 atoms, 192 k-points) on 16 vCPUs (Intel Xeon), summing to 41 min.", "phonopy, phonon spectrum and thermal properties from given force constants (10 atoms): 1 s on 4 vCPUs (Intel Xeon).", "phonopy, phonon density of states from given force constants (10 atoms): 1 s on 4 vCPUs (Intel Xeon).", "Together these used 11 vCPU-hours."]}}